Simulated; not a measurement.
{"formula": "Ba2CuScO4", "space_group": "P4/mmm", "property": "effective masses", "method": {"name": "r²SCAN without spin–orbit coupling or phonons, as the bare bands' conductivity masses, averaged over each edge's carriers at 300 K", "program": "The DFT code and BoltzTraP2 26.3.1", "known_error": "We have no test on bands as narrow as its holes', whose masses depend strongly on the functional, and whose real carriers often hop as small polarons, while in our tests the electrons' masses of 12 semiconductors were 8% off HSE06's."}, "notes": ["A carrier's mass is the harmonic mean over directions.", "The distance to the next band is the least at one k-point, among the states within 0.1 eV of the edge.", "The remaining notes are on the crystal's structure and ground state.", "r²SCAN puts Cu's and Ag's filled d levels too high, so such a compound's gap is typically 0.8 to 1.5 eV too narrow, and can close."], "structure": {"cell": {"a": 4.132, "c": 7.957}, "sites": [["Ba", "2g", 0, 0, 0.2675], ["Cu", "1c", 0.5, 0.5, 0], ["Sc", "1d", 0.5, 0.5, 0.5], ["O", "2e", 0, 0.5, 0.5], ["O", "2h", 0.5, 0.5, 0.2244]], "relaxed_in": "r²SCAN", "starting_structure": "a calculated one from the Materials Project"}, "values": {"electron_mass_mₑ": 1.7, "electron_masses_by_direction_mₑ": {"in the ab plane": 1.6, "along c": 1.9}, "electron_density_of_states_mass_mₑ": 2.7, "effective_density_of_conduction_states_at_300_K_per_cm3": 1.1e+20, "conduction_bottom_at": "X", "distance_to_the_next_conduction_band_eV": 1.28, "hole_mass_mₑ": 4.0, "hole_masses_by_direction_mₑ": {"in the ab plane": 5.3, "along c": 2.7}, "hole_density_of_states_mass_mₑ": 7.9, "effective_density_of_valence_states_at_300_K_per_cm3": 5.5e+20, "valence_top_at": "Z", "distance_to_the_next_valence_band_eV": 0.0}, "ground_state": {"method": "r²SCAN", "program": "dft", "energy_above_hull_meV_per_atom": 0, "magnetic_order": "none"}, "notes_on_the_results": {"notes": ["Two bands meet at the valence top."]}, "run_times": {"this_property": ["r²SCAN single point with band energies (8 atoms, 64 k-points, bands at 50 k-points): 9 s on 4 vCPUs (AMD EPYC).", "r²SCAN single point with band energies, 4 runs (8 atoms, 64 k-points): from 7 s to 14 s (both of those: bands at 320 k-points) on 16 vCPUs (AMD EPYC), summing to 39 s.", "BoltzTraP2, band interpolation and Boltzmann transport (8 atoms, 4 bands, 534 irreducible k-points): 5 s on 4 vCPUs (Intel Xeon).", "Together these used 11 vCPU-minutes."]}}